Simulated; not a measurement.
{"formula": "Sc5Ir4Ag", "space_group": "P4/mmm", "property": "Bader charges", "method": {"name": "r²SCAN, with Bader's analysis of the density", "program": "our DFT code", "known_error": "In our tests on over 100 crystals, our DFT code's and VASP's mean charges of an element differed by 0.01 e in the median, and by about 0.3 e at most, in perchlorates, where our DFT code's match a calculation with all the electrons."}, "notes": ["Sites are numbered by element in the order of the structure's list, and are given only where an element's atoms differ by 0.05 e or more.", "A Bader charge is not an oxidation state: in a salt it's usually smaller, and in an alloy it also counts how the atoms share the space.", "Our own script averages the atoms' charges, and gives any maximum of the density on a bond between two like atoms of a non-metal or metalloid to those atoms.", "Electrons between the atoms, as in an electride, count as an atom's unless the density has a maximum there.", "The values leave out spin–orbit coupling."], "values": {"mean_charges_e": {"Sc": 1.62, "Ir": -1.74, "Ag": -1.12}, "charges_of_unlike_sites_e": {"Ir1": -1.68, "Ir2": -1.8}, "mean_basin_volumes_Å3": {"Sc": 10.0, "Ir": 24.4, "Ag": 25.1}}, "structure": {"cell": {"a": 3.179, "c": 17.065}, "sites": [["Sc", "1a", 0, 0, 0], ["Sc", "2g", 0, 0, 0.1916], ["Sc", "2g", 0, 0, 0.3843], ["Ir", "2h", 0.5, 0.5, 0.0963], ["Ir", "2h", 0.5, 0.5, 0.2906], ["Ag", "1d", 0.5, 0.5, 0.5]], "relaxed_in": "r²SCAN", "starting_structure": "a calculated one from the Open Quantum Materials Database"}, "ground_state": {"method": "r²SCAN", "program": "our DFT code", "energy_above_hull_meV_per_atom": 0, "magnetic_order": "none"}, "run_times": {"this_property": ["Our DFT code, r²SCAN single point with Bader charges (10 atoms, 484 k-points): 21 s on 4 vCPUs (AMD EPYC)."]}}